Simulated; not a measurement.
{"step": "Al(CH3)(Cp)* → Al(CH3)* + (Cp)*", "abbreviations": {"Cp": "cyclopentadienyl, C5H5"}, "face": "IrAl(110)", "about": "Part of a network of reactions for the thermal atomic layer deposition of IrAl on itself. The slab was cut from the crystal at rev-vdW-DF2's lattice (a = 3.006 Å), and is 6.5 Å thick, with its lowest 50% of atoms held and Al and Ir outermost. In rev-vdW-DF2 it had the lowest surface energy, by only 1 to 3%, of 8 endings of 5 low-index faces that aren't polar, each in its smallest cell, at chemical potentials midway between those of the film's equilibria with its two neighbouring solids. In rev-vdW-DF2's tests of this slab with Cl, CO and an adatom, a finer k-mesh than the energies' moved an energy of adsorption by up to 0.04 eV (2.2%), a wider cell (where the site was the same) by 0.02 eV (1.0%), and more held layers by 0.08 eV (4.1%), where the percentages are of those energies' mean size.", "method": "Plane-wave PAW DFT in our DFT code. rev-vdW-DF2 made the structures and vibrations, from starts that learned potentials proposed, and r²SCAN+rVV10, optB88-vdW and RPBE are single points on those structures. optB88-vdW is close kin to rev-vdW-DF2, so their agreement shows little, and RPBE has no dispersion, so it binds large fragments too weakly. A star marks what is adsorbed. Each fragment is alone in its cell on a clean face, where a film that grows is crowded and rough. Energies are electronic, with no zero-point energy unless they say so. The slab is Al32Ir32, with its lowest 32 atoms held, in a cell of 1.02 nm² by 25 Å, with a dipole correction. Its k-mesh is 2×2 shifted for structures and 3×3 for energies, which are extrapolated from a Gaussian smearing of 0.2 eV. Each energy had a search for lower electronic states. rev-vdW-DF2's also tested for a magnet, and the other methods have spin only where it found one. Wavenumbers are with the slab held still, so by the reduced mass the stretch of a bond to one of its atoms is too low, by up to about half where that atom is much the lighter. Reactants and products are each at their lowest found, and apart, from runs that aren't among those timed here. Atoms count as bonded within 1.22 times the sum of their covalent radii plus 0.1 Å, and hollows of different stacking aren't told apart.", "search": "The learned potential PET-MAD began 64 scans, and refined the lowest, which it also tried at 24 other places. Another learned potential climbed from 32 copies of the lowest tops. DFT tried 3 of the lowest paths, and a lower one may exist. Moves between sites and conformers are taken to be faster than the step. One calculator jumped between all these structures, which is the likely cause of any warning on its trajectory's energy.", "known_errors": ["Against 15 barriers of small molecules on Ru, Rh, Ir and NiAl, derived from measurements (three are those of functionals that match molecular beams, one of them RPBE), the mean absolute error was 0.41 eV (46% of the mean size) in rev-vdW-DF2, 0.50 (55%) in r²SCAN+rVV10, 0.35 (39%) in optB88-vdW and 0.16 (18%) in RPBE. On average rev-vdW-DF2 put the 7 from the gas 0.56 eV (77%) too low, the 5 splittings on the surface 0.29 eV (31%) too low and the 3 recombinations 0.28 eV (22%) too high. In rev-vdW-DF2, 29 differences between them of over 0.2 eV (0.87 on average) were 58% off, and 86% had the right sign. So rev-vdW-DF2 missed our pass mark (0.2 eV and 25%, with differences under 50% off and 85% right in sign). RPBE met it. Trends between faces are barely tested. No measured case had a halogen, a precursor or a large ligand, or was on Mo or a silicide.", "In all 26 whole reactions that were checked against tabulated enthalpies (of metal halides, carbonyls and RuO₄), all four methods put the way from the gaseous precursor to the film too far uphill, by a mean 1.6 to 1.9 eV a molecule (47% to 57% of the mean size). Their spread doesn't show this error, and how it's shared among the steps is unknown.", "A random 162 steps were searched again on PET-MAD alone, about three times as hard and from another seed. In rev-vdW-DF2 its top was over 0.1 eV lower (about 14% of a typical barrier) in 24, and that much higher in 11. Only 10 of the lower ones were converged saddles that lead to the products, and those were at most 0.5 eV lower.", "As a test of the program alone, VASP made r²SCAN+rVV10 single points on the same structures for 1099 steps of smaller fragments without spin. Its barriers differed from our DFT code's by a mean 0.004 eV (0.6% of their mean size), and by at most 0.03."], "outcome": "The top is a saddle that was converged on DFT's forces, with a negative curvature along its mode. DFT relaxations from its two sides gave the structures before and after it. Those could stop at 0.05 eV/Å, so either may be a shelf and no true minimum.", "top_above_the_reactants_eV": {"rev-vdW-DF2": 0.42, "r²SCAN+rVV10": 0.53, "optB88-vdW": 0.36, "RPBE": 0.34, "range": "0.19 eV, 46% of their mean size (0.17 eV without RPBE)"}, "reaction_energy_eV": {"rev-vdW-DF2": 0.14, "r²SCAN+rVV10": 0.27, "optB88-vdW": 0.06, "RPBE": -0.05, "range": "0.32 eV, 246% of their mean size (0.21 eV without RPBE)", "signs": "differ, but only by RPBE's"}, "rates": {"about": "By transition-state theory, at kT/h over the highest in free energy of the top and the two sides, with no tunnelling, diffusion or count of equivalent paths. Where two fragments meet, a constant is per site, and is to be multiplied by both coverages. The adsorbate's atoms vibrate harmonically on a rigid slab, with imaginary modes and those under 50 cm⁻¹ raised to that, which understates the entropy of what is loosely bound.", "°C": [200, 300, 400], "forward": {"rev-vdW-DF2_zero_point_change_to_the_top_eV": -0.02, "rev-vdW-DF2_prefactor_over_the_top_at_300_°C_per_s": "1.7e+13", "log10_rate_constant_per_s": {"rev-vdW-DF2": [8.9, 9.7, 10.3], "r²SCAN+rVV10": [7.8, 8.8, 9.5], "optB88-vdW": [9.6, 10.3, 10.7], "RPBE": [9.8, 10.4, 10.9], "range": [2.0, 1.6, 1.4], "range_without_RPBE": [1.8, 1.5, 1.2]}}, "backward": {"rev-vdW-DF2_zero_point_change_to_the_top_eV": -0.02, "rev-vdW-DF2_prefactor_over_the_top_at_300_°C_per_s": "5.8e+11", "log10_rate_constant_per_s": {"rev-vdW-DF2": [8.9, 9.4, 9.8], "r²SCAN+rVV10": [9.2, 9.6, 10.0], "optB88-vdW": [8.7, 9.2, 9.6], "RPBE": [7.8, 8.5, 9.0], "range": [1.4, 1.1, 1.0], "range_without_RPBE": [0.5, 0.4, 0.4]}}}, "in_rev-vdW-DF2": {"apart": {"Al(CH3)(Cp)*": "Al to 2 Al and 2 Ir; C to 1 Ir (×4); C to 1 Al", "Al(CH3)*": "Al to 2 Al and 2 Ir", "(Cp)*": "C to 1 Ir (×3); C to 1 Al"}, "along_the_path": {"before": {"eV_against_the_top_on_the_structures_mesh": -0.4, "parting_Al1–C14_Å": 2.23, "bonded": "Al to 2 Al and 2 Ir; C to 1 Ir (×4); C to 1 Al"}, "top": {"eV_against_the_top_on_the_structures_mesh": 0.0, "parting_Al1–C14_Å": 2.69, "bonded": "Al to 2 Al and 2 Ir; C to 1 Ir (×3)"}, "after": {"eV_against_the_top_on_the_structures_mesh": -0.12, "parting_Al1–C14_Å": 3.04, "bonded": "Al to 2 Al and 2 Ir; C to 1 Ir (×3)"}}, "at_the_top": {"bonds_to_the_slab_Å": {"Al1–Ir(s)": [2.48, 2.49], "Al1–Al(s)": [2.77, 2.9], "C6–Ir(s)": [2.3], "C8–Ir(s)": [2.24], "C10–Ir(s)": [2.25]}, "own_bonds_Å": {"Al1–C2": 1.96, "C6–C8": 1.45, "C8–C10": 1.5, "C10–C12": 1.45, "C6–C14": 1.48, "C12–C14": 1.41}, "bader_charge_e": 0.71, "bader_charges_e": {"Al1": 1.97, "C2": -0.72, "C6": -0.11, "C8": -0.17, "C10": -0.12, "C12": -0.06, "C14": -0.31}, "work_function_eV": {"clean": 5.22, "with_it": 4.33}, "d_band_centre_of_the_bonded_atoms_when_clean_eV": -1.69, "largest_move_of_a_slab_atom_Å": 0.17, "wavenumbers_cm-1": "175i 73 98 119 140 145 156 176 186 265 300 340 566 589 609 631 637 692 751 799 812 837 886 898 938 948 1008 1031 1034 1172 1221 1252 1283 1335 1385 1395 1402 2924 3001 3004 3041 3060 3065 3089 3106", "structure_Å": "Al1 0.00 0.00 1.79; C2 0.53 -0.30 3.66; H3 1.51 -0.80 3.67; H4 -0.18 -0.94 4.20; H5 0.64 0.65 4.21; C6 -3.65 1.02 2.11; H7 -4.16 0.15 2.51; C8 -4.33 2.29 1.91; H9 -5.33 2.47 2.30; C10 -3.29 3.37 1.97; H11 -3.55 4.33 2.41; C12 -2.07 2.71 2.39; H13 -1.17 3.25 2.69; C14 -2.25 1.31 2.46; H15 -1.70 0.69 3.16; Al(s) 1.82 -1.27 -0.09; Al(s) -1.69 1.22 -0.03; Ir(s) 0.91 1.22 -0.18; Ir(s) -0.83 -1.25 -0.19; Ir(s) -4.28 1.26 -0.09; Ir(s) -2.58 3.66 -0.14"}}, "doubts": ["Some of these results are doubtful; see the notes after them."], "notes_on_the_results": {"doubts": ["Al(CH3)(Cp)* has a ring that lies on the slab, and holds its Al by only one carbon, so it's well on the way to splitting."]}, "run_times": ["a search for a fragment's poses with the learned potential PET-MAD (79 atoms): 558 s on 16 vCPUs (Intel Xeon).", "a search for a step's saddles with the learned potential PET-MAD (79 atoms): 1,499 s on 16 vCPUs (AMD EPYC).", "rev-vdW-DF2 search for a saddle and its ends in our DFT code, with the learned potential PET-MAD choosing the steps, 2 runs (79 atoms): 244 to 2,512 s each on 16 vCPUs (AMD EPYC, Intel Xeon).", "rev-vdW-DF2 relaxation of a slab in our DFT code (64 atoms): 18 s on 16 vCPUs (AMD EPYC).", "rev-vdW-DF2 single point on a slab in our DFT code, with a search for lower electronic states, 3 runs (64 to 79 atoms): 13 to 187 s each on 16 vCPUs (AMD EPYC).", "r²SCAN+rVV10 single point on a slab in our DFT code, with a search for lower electronic states, 2 runs (64 to 79 atoms): 79 to 100 s each on 16 vCPUs (AMD EPYC).", "optB88-vdW single point on a slab in our DFT code, with a search for lower electronic states, 2 runs (64 to 79 atoms): 30 to 49 s each on 16 vCPUs (AMD EPYC).", "RPBE single point on a slab in our DFT code, with a search for lower electronic states, 2 runs (64 to 79 atoms): 19 to 29 s each on 16 vCPUs (AMD EPYC).", "searches for saddles and their ends with a learned potential, and not DFT (79 atoms): 26 s on one shared H100.", "rev-vdW-DF2 force constants of an adsorbate by finite differences in our DFT code, 3 runs (79 atoms): 313 to 499 s each on 16 vCPUs (AMD EPYC, Intel Xeon)."]}